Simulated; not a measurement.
{"material": "amorphous La₆₄Sr₃₆ oxide", "nominal_atomic_percent": {"La": 27.59, "O": 56.9, "Sr": 15.52}, "how_its_cells_were_made": "The learned potential PET-MAD-S 1.6 cooled 6 melts of about 101 atoms (starting temperature 3500 to 4100 K) at 77 to 800 K/ps, with its pressure corrected to DFT's, to 45% of their starting temperature, and then to 300 K in a few ps. VASP, in r²SCAN+rVV10 without spin, then relaxed each glass's atoms and volume at 0 K. Springs kept the hot anions from pairing. So fast a quench leaves more disorder than a real glass has, and the composition may really crystallise or unmix.", "cell": "Number 4 of 6. One cell's values scatter about the glass's.", "atoms_in_the_cell": {"La": 28, "O": 58, "Sr": 16}, "structure": {"method": "A learned potential's quench, last relaxed in r²SCAN+rVV10 by our DFT code.", "cubic_cell_side_angstrom": 12.346, "positions_angstrom": {"La": [[1.62, 4.09, 3.9], [8.25, 11.99, 2.72], [4.18, 6.83, 0.12], [4.61, 6.2, 3.69], [9.21, 9.9, 5.99], [11.5, 3.85, 10.93], [1.35, 3.81, 7.26], [11.94, 7.1, 5.7], [11.84, 9.91, 3.21], [2.4, 3.47, 0.42], [10.23, 4.13, 6.07], [0.92, 10.19, 6.89], [3.57, 9.57, 9.44], [7.25, 6.67, 6.22], [10.13, 0.68, 9.11], [11.34, 0.23, 0.61], [3.37, 0.51, 6.33], [7.1, 8.7, 9.42], [1.33, 0.4, 10.01], [1.73, 0.43, 3.22], [1.58, 6.31, 9.78], [7.88, 2.56, 12.21], [3.61, 3.07, 9.68], [3.3, 7.25, 6.66], [10.68, 3.24, 2.39], [6.66, 8.9, 2.43], [4.99, 1.71, 2.83], [7.93, 1.39, 5.82]], "O": [[2.98, 1.62, 11.39], [11.93, 8.46, 1.5], [1.09, 8.85, 4.91], [5.67, 10.59, 10.1], [1.07, 11.98, 5.32], [9.52, 6.26, 5.63], [3.89, 12.07, 4.0], [2.46, 1.59, 8.26], [1.75, 8.23, 8.26], [8.85, 11.19, 8.49], [7.45, 10.11, 4.24], [12.34, 3.24, 5.43], [7.41, 8.93, 7.05], [11.64, 1.43, 10.85], [6.91, 6.53, 3.68], [4.48, 8.39, 4.94], [11.16, 8.79, 7.21], [7.68, 6.2, 8.48], [2.84, 2.68, 5.5], [3.53, 4.97, 11.18], [9.2, 8.26, 10.4], [4.93, 8.0, 8.37], [2.65, 7.93, 11.21], [9.42, 12.03, 5.05], [9.39, 1.39, 1.05], [3.1, 5.19, 8.16], [2.66, 5.46, 1.85], [11.61, 5.34, 3.32], [2.7, 2.37, 2.38], [5.65, 3.32, 8.76], [7.58, 3.79, 6.13], [4.44, 8.1, 2.05], [1.86, 5.73, 5.43], [11.98, 6.21, 11.01], [10.46, 8.62, 4.39], [6.5, 11.05, 1.49], [0.09, 3.77, 0.73], [10.18, 10.98, 1.83], [1.15, 3.82, 9.79], [11.84, 5.38, 7.57], [5.1, 5.84, 6.02], [12.13, 11.75, 8.39], [8.42, 7.91, 1.35], [2.62, 11.08, 10.95], [9.77, 2.13, 7.38], [1.42, 10.88, 1.99], [8.14, 1.53, 10.12], [5.12, 3.88, 3.65], [5.83, 0.49, 6.68], [9.61, 2.75, 4.34], [3.22, 10.7, 7.34], [6.11, 7.05, 11.2], [8.75, 4.35, 1.4], [5.85, 1.79, 0.64], [11.63, 10.8, 11.43], [9.28, 4.46, 10.53], [7.09, 1.51, 3.7], [11.92, 1.18, 2.79]], "Sr": [[10.0, 9.21, 0.21], [0.32, 6.24, 1.25], [7.5, 4.04, 3.58], [5.06, 3.57, 6.28], [6.67, 0.04, 8.94], [8.26, 6.25, 11.97], [9.49, 6.78, 3.17], [5.63, 10.23, 5.95], [4.84, 11.94, 12.12], [10.1, 6.48, 9.03], [7.96, 3.64, 8.66], [1.23, 9.63, 12.29], [5.34, 5.81, 9.23], [11.39, 1.03, 5.32], [3.09, 9.62, 3.49], [10.79, 9.84, 9.33]]}}, "density": {"method": "The volume that VASP's r²SCAN+rVV10 gave after the learned potential's quench.", "known_error": "It was 4% from the measured density (root mean square) in 45 oxide glasses and dense films.", "g_per_cm3": 5.49}, "thermal_conductivity": {"method": "Calculated by the harmonic theory of Allen and Feldman, in r²SCAN+rVV10 without spin, by our plane-wave PAW DFT code. That relaxed the cell's atoms again at its volume, to 0.003 eV/Å, and found its force constants by perturbation theory, at 500 eV and Γ. They were interpolated to 4×4×4 wavevectors, with the long-ranged forces of the Born charges. A mode's diffusivity sums its couplings to the others by the heat flux, and we gave that sum's delta function a Gaussian's standard deviation of 0.72 meV, which is four spacings of the lower half of the modes. The modes have Bose–Einstein statistics, and the structure is frozen at every temperature. Anharmonicity, the long free paths of sound waves, any electrons' heat and a film's interfaces are left out.", "known_error": "It usually reads low, and it failed its check on films. For about 55 bulk oxide glasses at room temperature, it gave a median 0.8 of the measured value, and 0.65 to 1.1 for eight in ten. About a quarter of those were measured as diffusivities, which we multiplied by our own heat capacities. For 19 oxide and nitride films the median was 0.8 too, but that range was 0.5 to 1.6, and it predicted the changes between one laboratory's films no better than assuming none. In–Zn and In–Ga–Zn oxides read 0.45 to 0.75, and no oxide of Hf or Zr could be checked. Other temperatures are nearly unchecked, and the cold values can be much lower still, as Si₃N₄'s was at 100 K.", "cautions": ["Some of these results are doubtful; see the notes after them."], "at_300_k_w_per_m_k": 0.69, "along_x_y_and_z_at_300_k_w_per_m_k": [0.714, 0.682, 0.674], "by_temperature_w_per_m_k": {"100 K": 0.446, "150 K": 0.559, "200 K": 0.624, "250 K": 0.664, "300 K": 0.69, "400 K": 0.719, "500 K": 0.733, "600 K": 0.742}, "notes_on_the_results": {"cautions": ["In this cell, the Bragg reflections are near or over our limit for a glass, so there may be some crystalline order."]}}, "dielectric_response": {"method": "Perturbation theory in r²SCAN+rVV10 by our DFT code, on a shifted 2×2×2 mesh, with the ions' part from the harmonic modes at Γ. One soft mode can dominate that part in a cell.", "known_error": "These weren't themselves checked against measurements. In 356 oxide cells both constants were a median 2% above those of a method in VASP, whose static constant erred by about 25% against measured oxides. That one was 1.6 to 1.8 times too high for five of nine films with much La or Zr, and only 0.4 to 0.6 of the four highest measured constants, those of Nb₂O₅, SrTa₂O₆, LaLuO₃ and a bismuth borate.", "electronic_dielectric_constant": 3.91, "static_dielectric_constant": 21.3, "mean_born_charges_e": {"La": 3.9, "O": -2.55, "Sr": 2.43}}, "notes_on_the_results": {"remarks": ["2 of the 6 melts showed Bragg peaks at first, and ended amorphous only when cooled again, faster."]}, "run_times": ["r²SCAN+rVV10 relaxation, perturbation theory with a field and Allen–Feldman sums in our DFT code (102 atoms): 850 s on 16 vCPUs (AMD EPYC)."]}